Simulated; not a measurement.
{"formula": "C8H14O2N2", "space_group": "P-1", "property": "spin–orbit splittings at the band edges", "method": {"name": "r²SCAN with spin–orbit coupling", "program": "dft", "known_error": "In our tests on 11 semiconductors with no atom heavier than tellurium, r²SCAN's split-off energies were typically 5% under the measured ones (in Carrier and Wei, arXiv:cond-mat/0403409), while its gaps are usually too narrow, and its spin splittings have had only one test against measurement (Sakano et al., arXiv:1205.3005)."}, "notes": ["The bands, and so the gap, were made self-consistent with spin–orbit coupling, with no atom moved.", "The crystal has an inversion, which with time reversal keeps every level twofold, so no band's spins are split.", "Coordinates of k are in the reciprocal axes of the conventional cell.", "The remaining notes are on the crystal's structure and ground state.", "In a crystal of molecules, the gap in r²SCAN+rVV10 was typically 35 to 45% narrower than by G₀W₀ in our tests."], "values": {"r²SCAN_gap_without_the_coupling_eV": 4.98, "r²SCAN_gap_with_the_coupling_eV": 4.98, "valence_top_at": "zone-boundary point k = (0.5, 0, 0)", "conduction_bottom_at": "Γ", "valence_spin_splitting_meV": 0, "valence_spin_splitting_coefficient_α_eV_Å": 0, "conduction_spin_splitting_meV": 0, "conduction_spin_splitting_coefficient_α_eV_Å": 0}, "structure": {"cell": {"a": 5.427, "b": 5.657, "c": 7.88, "alpha": 93.69, "beta": 107.52, "gamma": 113.83}, "sites": [["C", "2i", 0.0298, 0.161, 0.2556], ["C", "2i", 0.0791, 0.6478, 0.6873], ["C", "2i", 0.1721, 0.6252, 0.3937], ["C", "2i", 0.3028, 0.6286, 0.8521], ["H", "2i", 0.1111, 0.2184, 0.1466], ["H", "2i", 0.1476, 1.0385, 0.7931], ["H", "2i", 0.2015, 0.1592, 0.3706], ["H", "2i", 0.213, 0.5668, 0.9571], ["H", "2i", 0.3797, 0.4912, 0.8112], ["H", "2i", 0.3878, 0.9369, 0.6059], ["H", "2i", 0.4872, 0.8235, 0.9088], ["O", "2i", 0.3232, 0.7288, 0.303], ["N", "2i", 0.2181, 0.7494, 0.5575]], "relaxed_in": "r²SCAN+rVV10", "starting_structure": "a measured one from the Crystallography Open Database"}, "ground_state": {"method": "r²SCAN+rVV10", "program": "dft", "energy_above_hull_meV_per_atom": 93, "magnetic_order": "none"}, "notes_on_the_results": {"notes": ["Without the coupling, neither edge is a threefold level that lies clear of the other bands, so no split-off energy is given.", "The remaining notes are on the crystal's structure and ground state.", "Its volume ends 8% smaller than in the measured structure from which it began. The calculation leaves out thermal and zero-point expansion."]}, "run_times": {"this_property": ["r²SCAN single point, 2 runs (26 atoms): 5 s (60 k-points) and 11 s (192 k-points) on 16 vCPUs (Intel Xeon).", "r²SCAN single point with band energies, 3 runs (26 atoms, 60 k-points): from 7 s (bands at 38 k-points) to 13 s (bands at 45 k-points) on 16 vCPUs (Intel Xeon), summing to 32 s.", "r²SCAN+SOC single point with band energies (26 atoms, 60 k-points, with a search for the band edges over many further k-points): 16 s on 16 vCPUs (Intel Xeon).", "Together these used 17 vCPU-minutes."]}}